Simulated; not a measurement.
{"formula": "TiCrAs", "space_group": "P-62m", "property": "surface energy and work function", "of": {"face": "(1 1 -2 1)", "terminations": ["2 As, with 2 Ti at 0.21 Å beneath it as cut", "CrAs, with Ti at 0.42 Å beneath it as cut"]}, "method": {"name": "r²SCAN on a slab", "program": "dft", "known_error": "In our r²SCAN tests on four faces of Fe and Ni, work functions were 0.25 to 1.0 eV too low, and Fe's mean surface energy matched measurement; other magnets' are untested."}, "notes": ["The slab was started in the crystal's magnetic order, and no other was tried at the face.", "The surface stress is rough: in our test on one face of a metal, it went from 0.8 to 1.9 N/m with the mesh and the thickness.", "The moments are sizes, for each element's outermost atoms, however deep those lie. Each is within a sphere whose radius is about 0.4 of its atom's shortest bond, so a change in that bond at the face changes the value by that alone.", "The cut breaks 16.3 Ti–Cr (2.86 to 2.98 Å), 12.7 Ti–As (2.68 to 2.69 Å), 9.1 Cr–As (2.45 to 2.49 Å), 7.2 Ti–Ti (3.38 Å) and 3.6 Cr–Cr (2.79 Å) bonds per nm², for the two new faces together.", "The slab's two sides differ, so its energy and stress are their means, and any pair of numbers is in the order of the terminations.", "The slab is bare and stoichiometric. A learned potential (PET-OMat) chose its cut and starting positions, from which r²SCAN relaxed it, with its middle held. A reconstruction may have been missed, and no other thickness was tried.", "The remaining notes are on the crystal's structure and ground state.", "r²SCAN puts the magnetic metals Cr, Fe and Co too low in energy beside many of their compounds, so one that has been made can seem unstable, most of all where that element is among its competing phases.", "r²SCAN can give a metal moments that are too large, or that the real one lacks, and can choose the wrong order.", "r²SCAN's large moments on Cr made several metals' volumes over 5% too large in our tests."], "values": {"mean_surface_energy_J_per_m2": 1.35, "work_function_eV": [4.29, 4.19], "mean_tensile_surface_stress_averaged_over_directions_N_per_m": 1.3, "outer_atoms_move_out_from_slab_middle_A": [{"As": 0.03}, {"Cr": -0.11, "As": 0.26}], "moment_within_spheres_of_topmost_atoms_μB": [{"Ti": 0.86, "Cr": 2.89}, {"Ti": 1.05, "Cr": 3.3}], "their_moment_within_spheres_in_the_crystal_μB": [{"Ti": 0.55, "Cr": 2.55}, {"Ti": 0.55, "Cr": 2.55}]}, "structure": {"cell": {"a": 6.491, "c": 3.683}, "sites": [["Ti", "3f", 0.415, 0, 0], ["Cr", "3g", 0.7517, 0, 0.5], ["As", "1a", 0, 0, 0], ["As", "2d", "1/3", "2/3", 0.5]], "relaxed_in": "r²SCAN", "starting_structure": "a calculated one from the Materials Project", "slab": {"atoms": 45, "thickness_A": 12.2, "surface_cell": {"a": 7.46, "b": 7.46, "gamma": 97.7}}}, "ground_state": {"method": "r²SCAN", "program": "dft", "energy_above_hull_meV_per_atom": 82, "magnetic_order": "ferrimagnetic"}, "run_times": {"this_property": ["The learned potential PET-OMat, first guess at the structure, which DFT may not use (9 atoms): 11 s on 4 vCPUs (AMD EPYC).", "The learned potential PET-OMat, screening and relaxations of candidate slabs, 3 runs (at most 96 atoms): from 42 s (1 face) to 3.6 min (11 faces) on 16 vCPUs, summing to 5.3 min.", "r²SCAN relaxation in a fixed cell, 3 runs (spin-polarised, cell with vacuum): from 65 s (18 atoms, 60 k-points, 5 steps) to 3.2 min (45 atoms, 25 k-points, 6 steps) on 16 vCPUs (AMD EPYC), summing to 5.8 min.", "r²SCAN single point, 6 runs (spin-polarised): from 22 s (9 atoms, 1,458 k-points) to 4.0 min (45 atoms, 64 k-points, cell with vacuum) on 16 vCPUs (AMD EPYC), summing to 8.8 min.", "Together these used 5.3 vCPU-hours.", "These runs were for 3 cuts of its faces together."]}}